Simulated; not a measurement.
{"formula": "CaCuZn6", "space_group": "P4/mmm", "property": "Bader charges", "method": {"name": "r²SCAN, with Bader's analysis of the density", "program": "our DFT code", "known_error": "In our tests on over 100 crystals, our DFT code's and VASP's mean charges of an element differed by 0.01 e in the median, and by about 0.3 e at most, in perchlorates, where our DFT code's match a calculation with all the electrons."}, "notes": ["Sites are numbered by element in the order of the structure's list, and are given only where an element's atoms differ by 0.05 e or more.", "A Bader charge is not an oxidation state: in a salt it's usually smaller, and in an alloy it also counts how the atoms share the space.", "Our own script averages the atoms' charges, and gives any maximum of the density on a bond between two like atoms of a non-metal or metalloid to those atoms.", "Electrons between the atoms, as in an electride, count as an atom's unless the density has a maximum there."], "structure": {"cell": {"a": 4.124, "c": 8.126}, "sites": [["Ca", "1a", 0, 0, 0], ["Cu", "1b", 0, 0, 0.5], ["Zn", "2h", 0.5, 0.5, 0.151], ["Zn", "4i", 0, 0.5, 0.3352]], "relaxed_in": "r²SCAN", "starting_structure": "a calculated one from the Alexandria database"}, "values": {"mean_charges_e": {"Ca": 1.4, "Cu": -0.41, "Zn": -0.16}, "charges_of_unlike_sites_e": {"Zn1": -0.48, "Zn2": -0.01}, "mean_basin_volumes_Å3": {"Ca": 14.5, "Cu": 14.9, "Zn": 18.1}}, "ground_state": {"method": "r²SCAN", "program": "our DFT code", "energy_above_hull_meV_per_atom": 107, "magnetic_order": "none"}, "run_times": {"this_property": ["Our DFT code, r²SCAN single point with Bader charges (8 atoms, 648 k-points): 41 s on 4 vCPUs (Intel Xeon)."]}}